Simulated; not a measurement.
{"formula": "Ga2O3", "space_group": "C2/m", "property": "Raman spectrum", "method": {"name": "harmonic modes at Γ, from force constants, Born charges and Raman tensors by perturbation theory in r²SCAN, with Placzek's formula for a powder's areas at 532 nm and 300 K, off resonance", "program": "The DFT code, with our own scripts for the modes, their symmetries and their areas", "known_error": "In our tests on 40 insulators, half of 110 measured Raman lines were met within 1.4%, and nine in ten within 7%; the line of largest area was the one that is measured strongest in 8 of 10 crystals (whose spectra we took from memory), and no efficiency was set against a measured one."}, "notes": ["Strongest means of largest area. Widths aren't calculated, and a narrow line may stand taller.", "The remaining notes are on the crystal's structure and ground state.", "The gap in r²SCAN is typically 20 to 30% too narrow, by our tests."], "structure": {"cell": {"a": 12.257, "b": 3.039, "c": 5.808, "beta": 103.8}, "sites": [["Ga", "4i", 0.0905, 0, 0.2948], ["Ga", "4i", 0.3413, 0, 0.1855], ["O", "4i", 0.1642, 0, 0.6091], ["O", "4i", 0.1733, 0, 0.0635], ["O", "4i", 0.4963, 0, 0.7562]], "relaxed_in": "r²SCAN", "starting_structure": "a measured one from the Crystallography Open Database"}, "values": {"lines_allowed_by_symmetry": 15, "strongest_line_cm-1": 200, "strongest_line_percent_of_area": 27, "strongest_line_efficiency_1e-9_per_cm_per_sr": 35, "total_efficiency_1e-9_per_cm_per_sr": 130, "lines": [{"frequency_cm-1": 111, "symmetry": "Ag", "area_percent_of_strongest": 4, "kinetic_energy_and_motion": "Ga 90%"}, {"frequency_cm-1": 169, "symmetry": "Ag", "area_percent_of_strongest": 15, "kinetic_energy_and_motion": "Ga 89%"}, {"frequency_cm-1": 200, "symmetry": "Ag", "area_percent_of_strongest": 100, "kinetic_energy_and_motion": "O 59%, Ga 41%"}, {"frequency_cm-1": 346, "symmetry": "Ag", "area_percent_of_strongest": 39, "kinetic_energy_and_motion": "O 50%, Ga 50%"}, {"frequency_cm-1": 409, "symmetry": "Ag", "area_percent_of_strongest": 30, "kinetic_energy_and_motion": "O 82%, Ga 18%"}, {"frequency_cm-1": 470, "symmetry": "Ag", "area_percent_of_strongest": 22, "kinetic_energy_and_motion": "O 89%"}, {"frequency_cm-1": 623, "symmetry": "Ag", "area_percent_of_strongest": 23, "kinetic_energy_and_motion": "O 88%; stretches Ga–O"}, {"frequency_cm-1": 654, "symmetry": "Ag", "area_percent_of_strongest": 19, "kinetic_energy_and_motion": "O 92%; stretches Ga–O"}, {"frequency_cm-1": 761, "symmetry": "Ag", "area_percent_of_strongest": 66, "kinetic_energy_and_motion": "O 98%; stretches Ga–O"}], "other_lines_cm-1": [114, 145, 319, 352, 474, 649], "optical_modes_by_where_symmetry_allows_them": {"Raman": "10Ag + 5Bg", "infrared": "4Au + 8Bu"}, "mean_electronic_permittivity": 3.77}, "measured": ["The measured highest Raman-active phonon that isn't an LO mode is 767 cm⁻¹, at room temperature, by Raman scattering, on a single crystal (Kranert et al., Scientific Reports, 2016).", "A measured frequency includes anharmonicity, which a harmonic one leaves out, and a mode that the measurement doesn't see can lie higher.", "Measured: electronic permittivity 3.61.", "Measured: electronic permittivity 3.6 (β)."], "ground_state": {"method": "r²SCAN", "program": "dft", "energy_above_hull_meV_per_atom": 0, "magnetic_order": "none"}, "notes_on_the_results": {"notes": ["Of the 15 lines, 9 are described in full. What is described has about 86% of the area, and takes in the 8 strongest.", "This crystal's measured lines, matched by symmetry and order, are from Kranert et al. (arXiv:1606.07409) and as quoted by Poncé and Giustino (arXiv:2007.14066).", "A separate calculation of its harmonic spectrum, by frozen waves, found no imaginary mode at its own wavevectors."]}, "run_times": {"this_property": ["r²SCAN DFPT Γ-point phonons, permittivity and Born charges with their ground state (10 atoms, 96 k-points, 10×10×10 k-mesh for the field's response in a reduced basis): 10 min on 16 vCPUs (AMD EPYC).", "r²SCAN DFPT Raman tensors and χ⁽²⁾ with their ground state (10 atoms, 75 k-points, 600-point k-mesh for the field's response in a reduced basis): 22 min on 16 vCPUs (AMD EPYC).", "Together these used 8.5 vCPU-hours."]}}